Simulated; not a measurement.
{"reaction": "[Cr(H₂O)₆]³⁺ + C₆H₅O₇³⁻ ⇌ [Cr(C₆H₅O₇)(H₂O)₃] + 3 H₂O", "what": "Binding of C₆H₅O₇³⁻, to give Cr(III) with 1 × citrate, at a net charge of 0", "ligand": {"name": "citrate", "as_a_neutral_molecule": "C₆H₈O₇", "SMILES_without_its_movable_protons,_and_with_its_donors_numbered": "[O-:1]C(CC([O-:4])=[O:5])(CC([O-:6])=[O:7])C([O-:2])=[O:3]"}, "about": "An equilibrium in water at 25 °C and infinite dilution, of the sort that decides what wet etches, cleans and polishes dissolve and keep in solution. A complex here has one central atom, and is given in its lowest form found, with whatever number of bound waters that has. Ions and ligands are crossed to fill series, so many of these species would really precipitate, polymerise or react further, or form too slowly to be seen, and none of that is considered.", "series": ["Binding of C₆H₅O₇³⁻, to give M(III) with 1 × citrate, at a net charge of 0", "Binding of L, with a charge of −3, to give Cr(III) with 1 × L, at a net charge of 0", "Binding of C₆H₅O₇³⁻, to give Cr(III) with n × citrate, at a net charge of +3 − 3n"], "method": {"solvent": "There are two models of the water, both inside a continuum. The fuller one gives each solute 12 explicit outer waters, beyond any that are bound to its centre. The other has no outer waters. The continuum has no hydrogen bonds, and hydrates small or highly charged ions too weakly, so without outer waters a reaction that neutralises charge is often too favourable by many powers of ten.", "structures": "The learned potential OrbMol-v2, with a cheap continuum and corrections from DFT, searched the number of bound waters, the donors, the protons' places, the shape and the conformation. The lowest forms were then relaxed in B3LYP-D4 by PySCF, in C-PCM water with SMD's radii, with def2-SVP on H to F, def2-TZVP on heavier atoms (less the main groups' f functions), and diffuse functions on N, chalcogens and halogens. They were ranked by their free energy in ωB97M-V, the main method, less 8 kJ/mol for each bound water, which is our estimate of its gain from outer waters. The lowest was given outer waters, as were any close second and any likely form with one or two more bound waters, which may last only among outer ones. The lowest of those was then taken, by that method and the potential's vibrations, or by DFT's own where those were in doubt. It's used in every method. The model with no outer waters uses the form from which that cluster was begun, which needn't be its own lowest. Except under its clusters, a species is described below as it is with no outer waters.", "outer_waters": "The learned potential searched about 250 arrangements of the outer waters on that form, and B3LYP-D4 relaxed the whole of the likeliest cluster in which the solute keeps its protons and ligands. Its vibrations are from one-sided differences of DFT's forces, less the potential's estimate of their anharmonic error. A solute X has the chemical potential of X(H₂O)₁₂, less that of (H₂O)₁₂ at a twelfth of the liquid's concentration. One minimum so stands for the liquid's many arrangements. Bound waters may come off as it relaxes, which leaves more than 12 outer ones, and those further ones are subtracted at water's own chemical potential. The solute's conformation isn't searched again among the waters, so it may keep an inner hydrogen bond that they would really open. A free ligand, or an ion with only water's ligands, usually has the mean of two or three independent searches. Any CCSD(T) value with outer waters is ωB97M-V's, plus what CCSD(T) changes in the reaction without them, in which each proton is for this counted as H₃O⁺ less H₂O. There is none if a species has another form among the waters.", "free_energies": "All methods share the terms for nuclear motion: a rigid rotor with B3LYP-D4's unscaled harmonic vibrations, from differences of its forces, with Grimme's free-rotor entropy for modes under about 100 cm⁻¹. Small imaginary wavenumbers, which waters' nearly free turns often give, count as real. The terms include the spin's multiplicity and the symmetry number, which for a complex and its clusters is that of its donors on the nearest ideal polyhedron, halved if it's chiral and its ligand isn't. A linear complex has the whole molecule's, if that is larger. Other forms, conformers and orbital degeneracy aren't counted. Solutes are at 1 mol/L, and water is the pure liquid.", "energies": "Final energies are single points by PySCF, in the def2-TZVPD basis with density fitting, in SMD's continuum of water at 25 °C, with SMD18's radii for Br and I and at least 2 Å for each metal. Elements past Kr have def2's scalar-relativistic core potentials, and there is no other relativity, no spin–orbit coupling and no counterpoise correction. The second continuum is C-PCM, with 1.2 times the van der Waals radii (1.32 Å for H, and at least 2.4 Å for metals) and no surface tensions. The values in a vacuum are on the same structures. There most ions with two or more negative charges don't bind their last electrons, which only the basis holds in. Open shells are unrestricted. Several fillings of the centre's open shell were tried where its levels lie close.", "water": "With outer waters, a water molecule's chemical potential is the step from (H₂O)₁₂ to (H₂O)₁₃, by the means of about 16 searches of each. Without them, it's that of one molecule in the continuum, at 55.34 mol/L.", "properties": "Charges, spins and Wiberg's bond orders are of ωB97M-V's orbitals in SMD, in intrinsic atomic orbitals that are built on the free atoms' Hartree–Fock orbitals. The frontier levels are that calculation's too, where the lowest empty one is often a diffuse state, and the dipole is about the centre of mass.", "tests": "Of 464 species that were searched again with twice the starts, 13 came out over 14 kJ/mol lower with outer waters, which is 2.5 powers of ten in a constant, and 13 as much higher. The largest fall was 25 kJ/mol. Of 925 searches of outer waters on ions that had several, 1 ended over 25 kJ/mol above their middle one, or the lower of two. Such a stray is left out, but wouldn't be noticed in a complex with a ligand, which nearly always has only one. In 189 reactions with no outer waters, ωB97M-V/def2-QZVPPD was 2.9 kJ/mol from the main method on average (4.2% of their free energies' mean size). In 189 reactions with no outer waters, ωB97M-V by Psi4 was 0.9 kJ/mol from the main method on average (1.3% of their free energies' mean size).", "runs": "The runs below include those on rival forms, whose warnings needn't apply to the forms that are used."}, "results": [{"model": "with 12 outer waters", "equation": "[Cr(H₂O)₆]³⁺ + C₆H₅O₇³⁻ ⇌ [Cr(C₆H₅O₇)(H₂O)₃] + 3 H₂O", "known_error": "Against 553 binding constants that were measured, or follow from measured constants, ωB97M-V's values with 12 outer waters were 2.5 powers of ten off on average (50% of their mean size), with a mean error of +1.8. The other methods' average misses were: PBE0-D3(BJ) 3.3, r²SCAN-D4 2.9, CCSD(T) 2.5 (on 131). Between like-charged cases that differ only in the ion or the ligand, the 2741 changes were off by 67% of their measured mean size, and 92% of the 1754 of a power of ten or more had the right sign. Within one oxidation state, the 2708 changes were off by 67% of their measured mean size, and 92% of the 1736 of a power of ten or more had the right sign. The check of ωB97M-V, whose marks were 2 powers of ten, 50% and 85%, was missed. For the 80 with a ligand that we class, like this one, as binding by three or more donors, the mean error was +6.2, with a standard deviation of 4.0. For the 7 with this case's charges, the mean error was +5.8, with a standard deviation of 2.9. For the 16 with this ion, the mean error was +0.8, with a standard deviation of 3.0. For the 14 with this ligand, the mean error was +4.2, with a standard deviation of 1.5.", "scatter": "Independent searches of one solute's outer waters scatter by about 6 kJ/mol, which here is a standard deviation of about 1.3 in the value.", "log₁₀ K of binding": {"ωB97M-V": 18.9, "PBE0-D3(BJ)": 22.5, "r²SCAN-D4": 21.4}, "agreement": "The 3 methods agree in sign, and span 3.6, or 19% of ωB97M-V's value. They share the structures and the model of the water, whose errors aren't in that spread."}, {"model": "with no outer waters", "equation": "[Cr(H₂O)₆]³⁺ + C₆H₅O₇³⁻ ⇌ [Cr(C₆H₅O₇)(H₂O)₃] + 3 H₂O", "known_error": "Against 553 binding constants that were measured, or follow from measured constants, ωB97M-V's values with no outer waters were 9.3 powers of ten off on average (185% of their mean size), with a mean error of +9.3. The other methods' average misses were: PBE0-D3(BJ) 10.0, r²SCAN-D4 10.1, LC-ωPBE-D3(BJ) 10.4, CCSD(T) 9.1 (on 188). Between like-charged cases that differ only in the ion or the ligand, the 2741 changes were off by 121% of their measured mean size, and 93% of the 1754 of a power of ten or more had the right sign. Within one oxidation state, the 2708 changes were off by 120% of their measured mean size, and 93% of the 1736 of a power of ten or more had the right sign. The check of ωB97M-V, whose marks were 2 powers of ten, 50% and 85%, was missed. For the 80 with a ligand that we class, like this one, as binding by three or more donors, the mean error was +16.8, with a standard deviation of 9.9. For the 7 with this case's charges, the mean error was +27.5, with a standard deviation of 6.1. For the 16 with this ion, the mean error was +14.1, with a standard deviation of 9.2. For the 14 with this ligand, the mean error was +14.1, with a standard deviation of 5.5.", "log₁₀ K of binding": {"ωB97M-V": 40.5, "PBE0-D3(BJ)": 42.7, "r²SCAN-D4": 42.9, "LC-ωPBE-D3(BJ)": 42.7}, "agreement": "The 4 methods agree in sign, and span 2.4, or 6% of ωB97M-V's value. They share the structures and the model of the water, whose errors aren't in that spread.", "in_another_continuum": {"ωB97M-V in C-PCM": 60.5}}], "free_energy's_parts_kJ_per_mol": {"ωB97M-V energy in a vacuum": -3429.5, "ωB97M-V SMD solvation": 3244.5, "B3LYP-D4 nuclear motion, with spin and symmetry": -46.2, "total with no outer waters": -231.2, "ωB97M-V change to the model with outer waters": 123.4, "total with 12 outer waters": -107.8}, "species": [{"species": "[Cr(H₂O)₆]³⁺", "spin": "quartet", "spins_tried": ["quartet"], "ωB97M-V_⟨S²⟩": 3.763, "coordination_number": 6, "shape": "octahedral", "bonds_to_the_centre": [{"donor": "H₂O", "B3LYP-D4_lengths_Å": [1.988, 1.991, 1.991, 1.993, 1.995, 1.996], "ωB97M-V_bond_orders": [0.37, 0.37, 0.37, 0.37, 0.36, 0.36]}], "ωB97M-V_charges_e": {"Cr": 1.64, "H₂O, on average": 0.23}, "ωB97M-V_spin_on_the_centre": 2.94, "most_positive_proton": {"on": "O", "ωB97M-V_charge_e": 0.457, "B3LYP-D4_bond_length_Å": 0.974}, "ωB97M-V_levels_eV": {"highest filled": -12.449, "lowest empty": -0.584}, "ωB97M-V_dipole_D": 4.31, "ωB97M-V_SMD_solvation_energy_kJ_per_mol": -1988.0, "B3LYP-D4_zero_point_energy_kJ_per_mol": 400.4, "symmetry_number": 24, "searched": {"relaxations by the learned potential": 264, "constitutions ranked by DFT": 5, "forms that DFT began to relax": 3}, "its_clusters_with_outer_waters": [{"hydrogen_bonds_given_to_the_outer_waters": 12, "hydrogen_bonds_taken_from_them": 3, "ωB97M-V_charge_on_them_e": 1.01, "B3LYP-D4_bonds_to_the_centre_Å": {"H₂O": [1.98, 1.987, 1.99, 2.017, 2.017, 2.024]}, "ωB97M-V_chemical_potential_less_that_with_no_outer_waters_kJ_per_mol": -96.3}, {"hydrogen_bonds_given_to_the_outer_waters": 12, "hydrogen_bonds_taken_from_them": 2, "ωB97M-V_charge_on_them_e": 1.02, "B3LYP-D4_bonds_to_the_centre_Å": {"H₂O": [1.986, 1.995, 1.997, 2.0, 2.007, 2.009]}, "ωB97M-V_chemical_potential_less_that_with_no_outer_waters_kJ_per_mol": -104.4}, {"hydrogen_bonds_given_to_the_outer_waters": 12, "hydrogen_bonds_taken_from_them": 2, "ωB97M-V_charge_on_them_e": 1.03, "B3LYP-D4_bonds_to_the_centre_Å": {"H₂O": [1.986, 1.988, 1.999, 2.001, 2.006, 2.012]}, "ωB97M-V_chemical_potential_less_that_with_no_outer_waters_kJ_per_mol": -103.5}]}, {"species": "C₆H₅O₇³⁻", "spin": "singlet", "the_ligands'_movable_protons_are_on": {"alcohol O": 1}, "most_positive_proton": {"on": "O", "ωB97M-V_charge_e": 0.385, "B3LYP-D4_bond_length_Å": 0.98}, "ωB97M-V_most_negative_donor's_charge_e": -0.79, "ωB97M-V_levels_eV": {"highest filled": -9.117, "lowest empty": 1.081}, "ωB97M-V_dipole_D": 4.81, "ωB97M-V_SMD_solvation_energy_kJ_per_mol": -1658.4, "B3LYP-D4_zero_point_energy_kJ_per_mol": 300.8, "symmetry_number": 1, "searched": {"relaxations by the learned potential": 264, "constitutions ranked by DFT": 3, "forms that DFT began to relax": 4}, "its_clusters_with_outer_waters": [{"hydrogen_bonds_given_to_the_outer_waters": 0, "hydrogen_bonds_taken_from_them": 10, "ωB97M-V_charge_on_them_e": -0.82, "ωB97M-V_chemical_potential_less_that_with_no_outer_waters_kJ_per_mol": -39.9}, {"hydrogen_bonds_given_to_the_outer_waters": 0, "hydrogen_bonds_taken_from_them": 12, "ωB97M-V_charge_on_them_e": -0.9, "ωB97M-V_chemical_potential_less_that_with_no_outer_waters_kJ_per_mol": -43.4}, {"hydrogen_bonds_given_to_the_outer_waters": 0, "hydrogen_bonds_taken_from_them": 12, "ωB97M-V_charge_on_them_e": -0.86, "ωB97M-V_chemical_potential_less_that_with_no_outer_waters_kJ_per_mol": -43.7}]}, {"species": "[Cr(C₆H₅O₇)(H₂O)₃]", "spin": "quartet", "spins_tried": ["quartet"], "ωB97M-V_⟨S²⟩": 3.769, "coordination_number": 6, "shape": "octahedral", "opposite_each_other": ["H₂O and alcohol O of C₆H₅O₇", "H₂O and carboxyl O (like atom 2) of C₆H₅O₇", "H₂O and carboxyl O (like atom 4) of C₆H₅O₇"], "bonds_to_the_centre": [{"donor": "alcohol O of C₆H₅O₇", "B3LYP-D4_lengths_Å": [1.891], "ωB97M-V_bond_orders": [0.56]}, {"donor": "carboxyl O (like atom 4) of C₆H₅O₇", "B3LYP-D4_lengths_Å": [1.938], "ωB97M-V_bond_orders": [0.46]}, {"donor": "carboxyl O (like atom 2) of C₆H₅O₇", "B3LYP-D4_lengths_Å": [1.948], "ωB97M-V_bond_orders": [0.46]}, {"donor": "H₂O", "B3LYP-D4_lengths_Å": [2.06, 2.064, 2.074], "ωB97M-V_bond_orders": [0.28, 0.28, 0.26]}], "ωB97M-V_charges_e": {"Cr": 1.5, "C₆H₅O₇": -2.01, "H₂O, on average": 0.17}, "ωB97M-V_spin_on_the_centre": 2.92, "the_ligands'_movable_protons_are_on": {"carboxyl O (like atom 4)": 1}, "most_positive_proton": {"on": "O", "ωB97M-V_charge_e": 0.444, "B3LYP-D4_bond_length_Å": 0.973}, "ωB97M-V_levels_eV": {"highest filled": -9.6, "lowest empty": 0.513}, "ωB97M-V_dipole_D": 24.14, "ωB97M-V_SMD_solvation_energy_kJ_per_mol": -309.6, "B3LYP-D4_zero_point_energy_kJ_per_mol": 509.6, "symmetry_number": 0.5, "searched": {"relaxations by the learned potential": 308, "constitutions ranked by DFT": 32, "forms that DFT began to relax": 9}, "B3LYP-D4_harmonic_wavenumbers_cm⁻¹": "48 58 70 76 76 82 96 117 126 135 153 161 173 187 215 247 266 284 309 323 338 354 383 404 405 420 439 451 477 502 524 549 571 603 633 660 673 683 688 731 751 825 858 900 905 938 957 975 1064 1097 1164 1201 1262 1294 1316 1341 1358 1367 1392 1398 1486 1584 1586 1586 1636 1686 1745 2837 3057 3061 3122 3155 3726 3728 3734 3799 3802 3809", "B3LYP-D4_atoms_Å": "Cr 0.000 0.000 0.000; O -0.890 0.644 1.539; C -1.969 -0.231 1.843; C -2.982 0.506 2.734; C -3.453 1.840 2.186; O -2.563 2.536 1.490; O -4.570 2.289 2.394; C -1.436 -1.481 2.565; C -0.298 -2.236 1.882; O 0.335 -1.688 0.891; O 0.022 -3.349 2.315; C -2.610 -0.660 0.494; O -1.786 -0.587 -0.509; O -3.771 -1.052 0.404; H -3.856 -0.124 2.936; H -2.493 0.721 3.699; H -2.250 -2.194 2.762; H -1.046 -1.163 3.546; O -0.254 1.746 -1.071; O 0.867 -0.777 -1.716; O 1.838 0.708 0.605; H -1.722 1.970 1.404; H -1.173 1.933 -1.331; H 0.071 2.557 -0.642; H 1.460 -1.538 -1.593; H 1.335 -0.159 -2.303; H 1.853 1.138 1.477; H 2.306 1.307 -0.001", "its_clusters_with_outer_waters": [{"hydrogen_bonds_given_to_the_outer_waters": 6, "hydrogen_bonds_taken_from_them": 5, "ωB97M-V_charge_on_them_e": 0.17, "B3LYP-D4_bonds_to_the_centre_Å": {"alcohol O of C₆H₅O₇": [1.931], "carboxyl O (like atom 4) of C₆H₅O₇": [1.958], "carboxyl O (like atom 2) of C₆H₅O₇": [1.97], "H₂O": [2.006, 2.019, 2.046]}, "ωB97M-V_chemical_potential_less_that_with_no_outer_waters_kJ_per_mol": -47.4}], "the_first_cluster's_B3LYP-D4_atoms_Å": "Cr 0.000 0.000 0.000; O -0.558 0.843 1.645; C -1.668 0.136 2.179; C -2.436 1.059 3.140; C -2.842 2.386 2.528; O -1.992 2.901 1.645; O -3.863 2.982 2.828; C -1.183 -1.124 2.915; C -0.289 -2.061 2.112; O 0.209 -1.675 0.991; O -0.036 -3.188 2.577; C -2.566 -0.284 0.981; O -1.936 -0.337 -0.147; O -3.762 -0.551 1.123; H -3.328 0.563 3.538; H -1.771 1.293 3.989; H -2.033 -1.703 3.303; H -0.591 -0.799 3.786; O -0.129 1.755 -0.963; O 0.418 -1.038 -1.680; O 1.996 0.378 0.244; H -1.233 2.230 1.498; H -0.952 2.076 -1.445; H 0.673 1.999 -1.482; H 1.084 -1.779 -1.565; H 0.644 -0.555 -2.518; H 2.167 0.827 1.116; H 2.360 0.938 -0.479; O 0.939 0.340 -3.931; H 0.016 0.634 -4.151; H 1.249 -0.176 -4.691; O -1.582 5.391 -2.088; H -1.717 5.493 -1.112; H -0.635 5.542 -2.229; O -5.196 -0.108 -1.234; H -4.774 -0.376 -0.387; H -4.535 -0.392 -1.905; O -2.178 2.739 -2.243; H -1.971 3.708 -2.262; H -3.044 2.653 -1.761; O 2.317 1.829 -2.103; H 2.003 1.342 -2.901; H 2.834 2.584 -2.420; O -2.131 5.527 0.587; H -1.531 6.067 1.124; H -2.076 4.628 0.973; O 2.161 -3.018 -1.362; H 1.923 -3.579 -0.578; H 3.032 -2.649 -1.150; O -4.537 2.534 -0.934; H -4.827 1.591 -1.039; H -4.395 2.648 0.018; O 1.435 -4.622 0.737; H 2.183 -5.024 1.203; H 0.938 -4.115 1.429; O -1.662 1.023 -4.238; H -2.026 1.297 -5.093; H -1.892 1.745 -3.595; O 1.847 1.430 2.712; H 0.893 1.212 2.565; H 2.149 0.818 3.401; O -2.963 -0.960 -2.693; H -2.536 -0.802 -1.825; H -2.542 -0.309 -3.296"}], "run_times": ["a search by a learned potential (OrbMol-v2, with a cheap continuum), with single points by B3LYP-D4 in C-PCM water in PySCF, 2 runs (3 to 19 atoms): 18 to 192 s each on 8 vCPUs (AMD EPYC).", "relaxation of the likeliest forms by B3LYP-D4 in C-PCM water, in PySCF, 2 runs (18 to 19 atoms): 375 to 407 s each on 8 vCPUs (AMD EPYC).", "a search by a learned potential (OrbMol-v2, with a cheap continuum), with single points and forces by B3LYP-D4 in C-PCM water in PySCF (19 atoms): 285 s on 8 vCPUs (AMD EPYC).", "relaxation of the likeliest forms by B3LYP-D4 in C-PCM water, in PySCF (3 atoms): 17 s on 4 vCPUs (AMD EPYC).", "vibrations by B3LYP-D4 in C-PCM water, in PySCF (3 atoms): 5 s on 4 vCPUs (AMD EPYC).", "def2-TZVPD single points in PySCF, in four functionals in SMD water, and in ωB97M-V also in C-PCM and a vacuum, 8 runs (3 to 19 atoms): 11 to 808 s each on 4 vCPUs (AMD EPYC).", "vibrations by B3LYP-D4 in C-PCM water, in PySCF, 2 runs (18 to 19 atoms): 273 to 349 s each on 16 vCPUs (AMD EPYC).", "a search of outer waters by a learned potential (OrbMol-v2, with a cheap continuum), 7 runs (54 to 64 atoms): 605 to 1,425 s each on 32 vCPUs (AMD EPYC, Intel Xeon).", "relaxation with outer waters by B3LYP-D4 in C-PCM water, in PySCF, 6 runs (54 to 55 atoms): 632 to 1,339 s each on 16 vCPUs (AMD EPYC, Intel Xeon).", "vibrations with outer waters by B3LYP-D4 in C-PCM water, in PySCF, 21 runs (54 to 64 atoms): 1,763 to 4,177 s each on 32 vCPUs (AMD EPYC, Intel Xeon).", "def2-TZVPD single points in PySCF, in three functionals in SMD water, 3 runs (55 atoms): 1,394 to 2,023 s each on 16 vCPUs (AMD EPYC, Intel Xeon).", "a search by a learned potential (OrbMol-v2, with a cheap continuum), with single points by B3LYP-D4 in C-PCM water in PySCF (18 atoms): 146 s on 16 vCPUs (Intel Xeon).", "def2-TZVPD single points in PySCF, in three functionals in SMD water, 3 runs (54 atoms): 712 to 815 s each on 32 vCPUs (AMD EPYC).", "a search by a learned potential (OrbMol-v2, with a cheap continuum), with single points and forces by B3LYP-D4 in C-PCM water in PySCF (34 atoms): 1,954 s on 16 vCPUs (AMD EPYC).", "relaxation of the likeliest forms by B3LYP-D4 in C-PCM water, in PySCF (31 atoms): 1,633 s on 16 vCPUs (AMD EPYC).", "def2-TZVPD single points in PySCF, in four functionals in SMD water, and in ωB97M-V also in C-PCM and a vacuum, 2 runs (28 atoms): 1,387 to 1,398 s each on 8 vCPUs (AMD EPYC).", "vibrations by B3LYP-D4 in C-PCM water, in PySCF (28 atoms): 1,104 s on 32 vCPUs (AMD EPYC).", "relaxation with outer waters by B3LYP-D4 in C-PCM water, in PySCF (64 atoms): 2,154 s on 32 vCPUs (Intel Xeon).", "def2-TZVPD single points in PySCF, in three functionals in SMD water (64 atoms): 2,248 s on 60 vCPUs (Intel Xeon)."]}